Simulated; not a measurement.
{"formula": "Bi2Se", "space_group": "P-3m1", "property": "orbital make-up of the electronic states", "method": {"name": "r²SCAN+rVV10, with Löwdin's projections of the states", "program": "our DFT code", "known_error": "In our tests on 61 crystals, our DFT code and VASP agreed within 0.05 eV on a centre and 1 point on a share nine times in ten, but another choice of orbitals often changes a share by 10 to 60% of itself, and typically moves a centre by 0.1 eV, or by 0.3 for an early metal's d and 0.7 for a metal's p."}, "notes": ["Our DFT code projects the states on free atoms' orbitals, made orthogonal by Löwdin's method, and our own script averages over energy, so counts and shares are approximate.", "A shell's centre is the mean energy of the middle 80% of its filled states, over all its element's atoms, and its marks are the means around their 10% and 90% points. Its count includes its share of the bonds, so a formally empty shell has one too.", "Energies are from the Fermi level, and states are counted down to −17 eV. A shell may have gaps between its marks, so its centre is a mean and needn't be a level. Weight in a distant band can pull a mark far out, and the centre too.", "Densities of states are of both spins, and are converged to about 5%, except beside narrow peaks and in dips. Those at the Fermi level are averaged over about 0.1 eV, so beside a steep edge they take in its tail.", "The rest of the states lies in shells that aren't named, such as most elements' outer s, or in no orbital, as between the atoms.", "These states are calculated without spin–orbit coupling, which would split Bi 6p and Se 4p."], "caution": "The crystal's structure or ground state is in some doubt; see the notes after the results.", "values": {"filled_shells": {"Bi 6s": {"electrons_per_atom": 1.9, "centre_eV": -10.41, "lower_mark_eV": -12.7, "upper_mark_eV": -5.5}, "Bi 6p": {"electrons_per_atom": 2.8, "centre_eV": -2.54, "lower_mark_eV": null, "upper_mark_eV": -0.5}, "Se 4p": {"electrons_per_atom": 4.6, "centre_eV": -2.42, "lower_mark_eV": -5.0, "upper_mark_eV": -0.6}}, "states_at_the_fermi_level_per_eV_per_atom": 0.47, "mean_states_per_eV_per_atom_in_ranges_from_the_fermi_level": {"−1.5 to 0 eV": 0.74, "−0.3 to 0 eV": 0.65, "0 to 0.3 eV": 0.36, "0 to 1.5 eV": 0.14}, "shares_at_the_fermi_level_percent": {"Bi 6p": 66, "Se 4p": 25, "Bi 6s": 7, "the rest": 3}, "states_at_the_fermi_level_per_eV_per_atom_of_its_element": {"Bi 6s": 0.048, "Bi 6p": 0.46, "Se 4p": 0.35}}, "structure": {"cell": {"a": 4.219, "c": 24.126}, "sites": [["Bi", "2c", 0, 0, 0.1301], ["Bi", "2d", "1/3", "2/3", 0.054], ["Bi", "2d", "1/3", "2/3", 0.2937], ["Bi", "2d", "1/3", "2/3", 0.5378], ["Se", "2c", 0, 0, 0.3616], ["Se", "2d", "1/3", "2/3", 0.7774]], "relaxed_in": "r²SCAN+rVV10", "starting_structure": "a calculated one from the Materials Project"}, "ground_state": {"method": "r²SCAN+rVV10", "program": "our DFT code", "energy_above_hull_meV_per_atom": 58, "magnetic_order": "none"}, "notes_on_the_results": {"notes": ["Part of Bi 6p lies far down, among the s bands, which pull its lower mark down to −7.9 eV, so that isn't given as a value.", "Within 1.5 eV of the Fermi level the density of states, per eV and atom and averaged over about 0.1 eV, is highest (0.84) at −0.40 eV. Unaveraged, it is under 0.002, as in a gap or a very light band, from about +0.88 to +1.13 eV.", "The remaining notes are on the crystal's structure and ground state.", "Learned potentials relaxed some other structures of this formula and put them higher, and DFT didn't calculate them, so one may still be lower."]}, "run_times": {"this_property": ["Our DFT code, r²SCAN+rVV10 single point with density of states (12 atoms, 300 k-points, 972-point k-mesh for the density of states): 41 s on 16 vCPUs (AMD EPYC)."]}}